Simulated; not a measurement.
{"formula": "TiFeRuGa", "space_group": "I-4m2", "property": "magnetic moments under pressure", "method": {"name": "r²SCAN, from cells of slightly less and more volume with the shape and atoms relaxed, at 0 K", "program": "dft", "known_error": "In our tests of r²SCAN on three strongly magnetic metals, the net moment's fall with pressure was within 12% of the measured one in two of them, but three times too small in YFe₂, and in 29 crystals whose d ln m/d ln V was 1 or more, another meta-GGA found no magnetic order in half, and typically differed by a factor of two in the rest."}, "notes": ["The remaining notes are on the crystal's structure and ground state.", "r²SCAN puts the magnetic metals Cr, Fe and Co too low in energy beside many of their compounds, so one that has been made can seem unstable, most of all where that element is among its competing phases.", "A non-collinear magnetic order, of which none was calculated, may be lower.", "r²SCAN can give a metal moments that are too large, or that the real one lacks, and can choose the wrong order."], "caution": "The crystal's structure or ground state is in some doubt; see the notes after the results.", "values": {"log_moment_slope_with_log_volume": 2.96, "hydrostatic_bulk_modulus_GPa": 178}, "structure": {"cell": {"a": 4.161, "c": 6.188}, "sites": [["Ti", "2a", 0, 0, 0], ["Fe", "2c", 0, 0.5, 0.25], ["Ru", "2d", 0, 0.5, 0.75], ["Ga", "2b", 0, 0, 0.5]], "relaxed_in": "r²SCAN", "starting_structure": "a calculated one from the Open Quantum Materials Database"}, "ground_state": {"method": "r²SCAN", "program": "dft", "energy_above_hull_meV_per_atom": 89, "magnetic_order": "antiferromagnetic"}, "notes_on_the_results": {"notes": ["With 2% less and more volume (steps of 0.02 in ln V), and the shape and atoms relaxed, in the same magnetic order, the pressure changes by +3.75 and −3.37 GPa, which is a bulk modulus of 178 GPa. Each 1% of volume changes a by 0.29% and c by 0.42%.", "The integral of the spin density's size, which is 0.58 μB per atom, changes by −5.85% when squeezed and by +5.98% when stretched, so d ln m/d ln V is 2.96.", "The remaining notes are on the crystal's structure and ground state.", "The crystal's relaxation began in space group F-43m with 4 atoms in the primitive cell, and didn't keep that symmetry.", "Against the structure on which the magnetic orders were first compared, the lowest one's relaxation strains the crystal by up to 3.7%."]}, "run_times": {"this_property": ["r²SCAN relaxation in a fixed cell, 5 runs (16 atoms, 392 k-points, spin-polarised, 1 step): 25 s to 2.2 min each on 16 vCPUs, summing to 4.7 min."]}}